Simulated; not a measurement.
{"formula": "HfZrRh2Sb2", "space_group": "Pm", "property": "relaxed structure and formation energy", "method": {"name": "r²SCAN", "program": "dft", "known_error": "On compounds other than oxides and halides in our tests, it missed measured formation enthalpies by 0.06 eV per atom and volumes by 1.6% on average. Its competing phases and elements may have used any of our builds. Put on one zero, their energies agreed within 0.13 meV per atom in nine of ten, but about one magnetic run in fifty ended in another state."}, "notes": ["A learned potential took the relaxation's first steps, and DFT finished it. No distortion of lower symmetry was looked for, except any that an order of spins or orbitals brings, so the crystal may be unstable against one.", "The values with spin–orbit coupling rest on a further run, with no atom moved. All the others leave it out.", "The hull is built from a list of measured and predicted phases of these elements, in the same method. Most of those were relaxed by a learned potential and then loosely by DFT, which in a few left the potential's cell as it was.", "In our tests the cohesive energies of 22 transition metals missed by 0.4 eV per atom on average, and a compound carries its elements' errors in proportion.", "A label such as Hf1 counts that element's sites, in the structure's order.", "The formation energy is relative to hcp Hf, ω-Zr (lower in r²SCAN than its usual form), fcc Rh and rhombohedral Sb.", "Our list of phases has no other structure of this formula, so none was compared.", "The gap in r²SCAN is typically 20 to 30% too narrow, by our tests."], "values": {"formation_energy_eV_per_atom": -1.097, "energy_above_hull_meV_per_atom": 0, "cohesive_energy_eV_per_atom": 5.77, "band_gap_eV": 1.26, "gap_is_direct": true, "least_direct_gap_eV": 1.26, "density_g_per_cm3": 9.64, "volume_Å3_per_atom": 20.65, "magnetic_order": "none", "formation_energy_with_spin_orbit_eV_per_atom": -1.094, "band_gap_with_spin_orbit_eV": 1.22, "least_direct_gap_with_spin_orbit_eV": 1.22, "dimensions_of_bonding": 3, "is_polar": true, "nearest_neighbours_Å": {"Rh–Sb": 2.7, "Hf–Rh": 2.71, "Zr–Rh": 2.72}, "neighbours": {"Hf1, Hf2, Hf3 and Hf4": "4 Rh at 2.71 to 2.72 Å and 6 Sb at 3.13 to 3.15 Å", "Zr1, Zr2, Zr3 and Zr4": "4 Rh at 2.72 to 2.73 Å and 6 Sb at 3.14 to 3.15 Å", "Rh1, Rh3 and Rh6": "2 Hf at 2.71 Å, 4 Sb at 2.71 to 2.73 Å and 2 Zr at 2.73 Å", "Rh2, Rh5 and Rh7": "4 Sb at 2.70 to 2.72 Å, 3 Hf at 2.71 to 2.72 Å and 1 Zr at 2.73 Å", "Rh4": "1 Hf at 2.71 Å, 4 Sb (3 at 2.72 and 1 at 2.74 Å) and 3 Zr (2 at 2.72 and 1 at 2.73 Å)", "Rh8": "4 Zr at 2.72 Å and 4 Sb at 2.73 Å", "Sb1 and Sb8": "4 Rh at 2.70 to 2.72 Å, 4 Hf at 3.13 to 3.14 Å and 2 Zr at 3.14 Å", "Sb2 and Sb5": "4 Rh at 2.71 to 2.73 Å, 4 Zr at 3.14 to 3.15 Å and 2 Hf at 3.14 to 3.15 Å", "Sb3 and Sb7": "4 Rh at 2.71 to 2.74 Å, 3 Hf at 3.13 to 3.14 Å and 3 Zr at 3.15 Å", "Sb4": "4 Rh (2 at 2.72 and 2 at 2.73 Å), 1 Hf at 3.13 Å and 5 Zr (4 at 3.14 and 1 at 3.15 Å)", "Sb6": "4 Rh (1 at 2.70 and 3 at 2.71 Å), 5 Hf (1 at 3.13 and 4 at 3.14 Å) and 1 Zr at 3.14 Å"}, "lowest_mixture_of_other_formulas": [{"formula": "HfRhSb", "space_group": "F-43m", "share_of_atoms": 0.5, "formation_energy_eV_per_atom": -1.057}, {"formula": "ZrRhSb", "space_group": "F-43m", "share_of_atoms": 0.5, "formation_energy_eV_per_atom": -1.138, "structure_is_from": "the Materials Project"}], "energy_above_that_mixture_meV_per_atom": 0}, "structure": {"cell": {"a": 8.883, "b": 4.441, "c": 13.325, "beta": 109.47}, "sites": [["Hf", "1a", 0, 0, 0], ["Hf", "1a", 0.2497, 0, 0.4995], ["Hf", "1a", 0.4997, 0, 0], ["Hf", "1b", 0.3745, 0.5, 0.2495], ["Zr", "1a", 0.7498, 0, 0.4998], ["Zr", "1b", 0.1249, 0.5, 0.75], ["Zr", "1b", 0.6248, 0.5, 0.75], ["Zr", "1b", 0.8749, 0.5, 0.2498], ["Rh", "1a", 0.188, 0, 0.876], ["Rh", "1a", 0.4357, 0, 0.374], ["Rh", "1a", 0.6878, 0, 0.8761], ["Rh", "1a", 0.9386, 0, 0.375], ["Rh", "1b", 0.0632, 0.5, 0.1244], ["Rh", "1b", 0.312, 0.5, 0.6239], ["Rh", "1b", 0.5609, 0.5, 0.1244], ["Rh", "1b", 0.8122, 0.5, 0.6249], ["Sb", "1a", 0.1254, 0, 0.2494], ["Sb", "1a", 0.3748, 0, 0.7499], ["Sb", "1a", 0.6237, 0, 0.2494], ["Sb", "1a", 0.8752, 0, 0.7506], ["Sb", "1b", 0.0006, 0.5, 0.4998], ["Sb", "1b", 0.25, 0.5, 0.0003], ["Sb", "1b", 0.4986, 0.5, 0.499], ["Sb", "1b", 0.7499, 0.5, 0.0002]], "relaxed_in": "r²SCAN", "before_relaxation": {"source": "a calculated one from the Open Quantum Materials Database", "space_group": "Pm", "cell": {"a": 8.918, "b": 4.459, "c": 13.378, "beta": 109.47}, "sites": [["Hf", "1a", 0, 0, 0], ["Hf", "1a", 0.2496, 0, 0.4994], ["Hf", "1a", 0.4996, 0, 0.0001], ["Hf", "1b", 0.3742, 0.5, 0.2494], ["Zr", "1a", 0.7496, 0, 0.4998], ["Zr", "1b", 0.1249, 0.5, 0.75], ["Zr", "1b", 0.6247, 0.5, 0.7501], ["Zr", "1b", 0.8749, 0.5, 0.2498], ["Rh", "1a", 0.1882, 0, 0.8765], ["Rh", "1a", 0.4349, 0, 0.3736], ["Rh", "1a", 0.6879, 0, 0.8766], ["Rh", "1a", 0.9391, 0, 0.3752], ["Rh", "1b", 0.0635, 0.5, 0.1241], ["Rh", "1b", 0.3116, 0.5, 0.6233], ["Rh", "1b", 0.5602, 0.5, 0.1242], ["Rh", "1b", 0.8122, 0.5, 0.625], ["Sb", "1a", 0.125, 0, 0.2493], ["Sb", "1a", 0.3748, 0, 0.7499], ["Sb", "1a", 0.6239, 0, 0.2495], ["Sb", "1a", 0.875, 0, 0.7506], ["Sb", "1b", 0.0003, 0.5, 0.4998], ["Sb", "1b", 0.2499, 0.5, 0.0001], ["Sb", "1b", 0.4987, 0.5, 0.499], ["Sb", "1b", 0.7499, 0.5, 0.0003]]}}, "notes_on_the_results": {"notes": ["No moments survive from a start with parallel spins.", "The band gap is direct, at Γ. The conduction bands are as low at the zone-boundary point k = (0, 0.5, 0.5), to within 0.01 eV. Here k is in the reciprocal axes of the conventional cell."]}, "run_times": {"relaxation_and_ground_state": ["The learned potential PET-MAD, first guess at the structure, which DFT may not use (24 atoms): 12 s on 4 vCPUs (Intel Xeon).", "r²SCAN single point, 2 runs (24 atoms, 18 k-points): 26 s and 1.9 min (spin-polarised) on 4 vCPUs (Intel Xeon).", "r²SCAN single point (24 atoms, 72 k-points): 39 s on 16 vCPUs (Intel Xeon).", "r²SCAN relaxation (24 atoms, 18 k-points, 4 steps): 23 s on 16 vCPUs (Intel Xeon).", "r²SCAN single point with band energies, 2 runs (24 atoms, 18 k-points): 35 s (bands at 72 k-points) and 40 s (bands at 21 k-points) on 16 vCPUs (Intel Xeon).", "r²SCAN+SOC single point with band energies (24 atoms, 18 k-points, bands at 12 k-points): 57 s on 16 vCPUs (AMD EPYC).", "Together these used 62 vCPU-minutes."]}}